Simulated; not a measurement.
{"formula": "Ca5Si2As", "space_group": "I4/mcm", "property": "magnetic moments under pressure", "method": {"name": "r²SCAN, from cells of slightly less and more volume with the shape and atoms relaxed, at 0 K", "program": "dft", "known_error": "In our tests of r²SCAN on three strongly magnetic metals, the net moment's fall with pressure was within 12% of the measured one in two of them, but three times too small in YFe₂, and in 29 crystals whose d ln m/d ln V was 1 or more, another meta-GGA found no magnetic order in half, and typically differed by a factor of two in the rest."}, "caution": "The crystal's structure or ground state is in some doubt; see the notes after the results.", "values": {"log_moment_slope_with_log_volume": -0.22, "hydrostatic_bulk_modulus_GPa": 44.2}, "structure": {"cell": {"a": 7.634, "c": 14.435}, "sites": [["Ca", "4c", 0, 0, 0], ["Ca", "16l", 0.1731, 0.6731, 0.1433], ["Si", "8h", 0.3859, 0.8859, 0], ["As", "4a", 0, 0, 0.25]], "relaxed_in": "r²SCAN", "starting_structure": "a calculated one from the Alexandria database"}, "ground_state": {"method": "r²SCAN", "program": "dft", "energy_above_hull_meV_per_atom": 6, "magnetic_order": "ferromagnetic", "kind_of_order_is_decided_in_this_method": false}, "notes_on_the_results": {"notes": ["With 2% less and more volume (steps of 0.02 in ln V), and the shape and atoms relaxed, in the same magnetic order, the pressure changes by +0.92 and −0.85 GPa, which is a bulk modulus of 44.2 GPa. Each 1% of volume changes a by 0.27% and c by 0.46%.", "The integral of the spin density's size, which is 0.12 μB per atom, changes by +0.42% when squeezed and by −0.46% when stretched, so d ln m/d ln V is −0.22. The net moment changes by +0.004 and −0.004 μB per formula unit.", "The remaining notes are on the crystal's structure and ground state.", "The magnetic order is undecided, since a rougher run with opposed spins, which are slight within the atomic spheres, ended near or below parallel spins and wasn't followed up. DFT often gives a metal weak moments that the real one lacks, so this one's may not be real."]}, "run_times": {"this_property": ["r²SCAN relaxation in a fixed cell, 5 runs (16 atoms, 245 k-points, spin-polarised): from 14 s (1 step) to 33 s (3 steps) on 16 vCPUs (AMD EPYC), summing to 2.1 min."]}}